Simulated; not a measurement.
{"formula": "CaFeTaO5", "space_group": "C2/c", "property": "phonon spectrum", "method": {"name": "harmonic phonons by finite displacements in r²SCAN+U", "program": "Our DFT code for the forces and phonopy 4.13 for the interpolation, with our own scripts for the force constants and sums", "known_error": "In our tests of r²SCAN, 11 of 136 crystals with a measured structure had an imaginary mode, and in 7 crystals whose lowest mode was at 20i to 73i cm⁻¹, VASP's lay within 9 cm⁻¹ of it."}, "notes": ["The force constants are from frozen waves at 6 distinct wavevectors, on a superlattice that is at least 11 Å across.", "The LO–TO splitting is from Born charges and ε∞ found by perturbation theory in our DFT code with PBEsol+U, on the crystal as relaxed in PBEsol+U, with a U of 3.5 eV on Fe, so the longitudinal modes and the highest frequency are less sure than the rest.", "The zone's boundary is listed only where a wave doubles the cell.", "A negative frequency is an imaginary one.", "Wavevectors q are in the reciprocal axes of the conventional cell. After ≡ comes the shortest equivalent one.", "The values leave out spin–orbit coupling.", "The remaining notes are on the crystal's structure and ground state.", "In our tests on oxides, the gap in r²SCAN with a U missed measured ones by 0.5 eV on average, and was about as often too wide as too narrow.", "r²SCAN+U can choose the wrong magnetic order, or give one to a crystal that really has none."], "caution": "Some of these results are doubtful; see the notes after them.", "values": {"has_imaginary_modes": true, "most_imaginary_frequency_cm-1": -23, "most_imaginary_at": "q = (1, 0, 0) ≡ (0, 1, 0)", "highest_frequency_cm-1": 902, "optical_frequencies_at_gamma_cm-1": [42, 72, 74, 93, 102, 103, 119, 131, 160, 180, 190, 190, 200, 206, 211, 225, 226, 228, 240, 241, 278, 317, 321, 332, 350, 363, 370, 399, 406, 418, 426, 434, 440, 494, 506, 528, 581, 601, 633, 657, 668, 672, 777, 843, 900], "frequencies_at_zone_boundary_cm-1": {"q = (1, 0, 0) ≡ (0, 1, 0)": [-23, 27, 46, 85, 106, 112, 125, 137, 140, 146, 165, 169, 177, 189, 190, 198, 202, 207, 210, 217, 258, 268, 269, 279, 303, 305, 329, 339, 367, 373, 382, 412, 438, 450, 452, 467, 483, 485, 523, 597, 639, 650, 662, 670, 770, 775, 851, 894], "q = (1/2, 1/2, 0)": [27, 47, 63, 78, 85, 104, 113, 117, 131, 146, 149, 171, 174, 177, 180, 200, 202, 214, 226, 231, 233, 255, 270, 284, 289, 292, 316, 369, 379, 393, 399, 402, 422, 433, 440, 463, 494, 508, 526, 593, 637, 638, 654, 658, 777, 794, 836, 902], "q = (0, 0, 1/2)": [51, 51, 59, 59, 91, 91, 112, 112, 137, 137, 154, 154, 176, 176, 194, 194, 206, 206, 228, 228, 238, 238, 286, 286, 324, 324, 346, 346, 374, 374, 397, 397, 415, 415, 441, 441, 499, 499, 585, 585, 642, 642, 668, 668, 786, 786, 875, 875], "q = (1/2, 1/2, 1/2)": [52, 56, 68, 71, 98, 105, 114, 126, 126, 153, 154, 164, 172, 185, 188, 200, 203, 218, 218, 224, 250, 271, 274, 281, 286, 302, 342, 346, 369, 373, 409, 412, 419, 419, 455, 462, 469, 512, 586, 622, 625, 641, 657, 659, 769, 782, 866, 879], "q = (1, 0, 1/2) ≡ (0, 1, 1/2)": [54, 54, 94, 94, 101, 101, 132, 132, 152, 152, 164, 164, 174, 174, 198, 198, 204, 204, 222, 222, 269, 269, 284, 284, 299, 299, 340, 340, 368, 368, 403, 403, 428, 428, 447, 447, 486, 486, 608, 608, 626, 626, 664, 664, 776, 776, 871, 871]}, "dispersion_cm-1": {"(ζ, 0, 0)": {"ζ = 0": [0, 0, 0, 42, 72, 74, 93, 102, 104, 119, 131, 161, 190, 190, 192, 200, 205, 211, 225, 226, 228, 240, 258, 317, 321, 332, 337, 350, 370, 382, 399, 406, 426, 434, 440, 440, 494, 506, 528, 601, 633, 633, 657, 672, 777, 787, 843, 900], "ζ = 1/2*": [29, 44, 67, 82, 89, 94, 118, 133, 137, 144, 150, 171, 176, 177, 184, 189, 196, 214, 216, 232, 239, 257, 266, 272, 293, 308, 334, 364, 375, 390, 397, 400, 421, 432, 439, 459, 497, 508, 525, 602, 629, 639, 650, 663, 781, 791, 836, 901], "ζ = 1": [-23, 27, 46, 85, 106, 112, 125, 137, 140, 146, 165, 169, 177, 189, 190, 198, 202, 207, 210, 217, 258, 268, 269, 279, 303, 305, 329, 339, 367, 373, 382, 412, 438, 450, 452, 467, 483, 485, 523, 597, 639, 650, 662, 670, 770, 775, 851, 894]}, "(0, ζ, 0)": {"ζ = 0": [0, 0, 0, 42, 72, 74, 93, 102, 103, 119, 131, 160, 180, 190, 191, 205, 208, 211, 225, 226, 228, 241, 267, 278, 317, 321, 350, 358, 363, 390, 406, 417, 426, 430, 434, 455, 494, 506, 528, 581, 633, 657, 668, 672, 753, 780, 843, 900], "ζ = 1/2*": [-40, 26, 49, 77, 94, 102, 113, 122, 130, 138, 141, 157, 176, 182, 182, 185, 206, 209, 221, 243, 244, 247, 267, 283, 310, 316, 337, 341, 378, 379, 396, 409, 410, 443, 452, 468, 482, 504, 526, 587, 638, 649, 661, 675, 768, 771, 851, 897], "ζ = 1": [-23, 27, 46, 85, 106, 112, 125, 137, 140, 146, 165, 169, 177, 189, 190, 198, 202, 207, 210, 217, 258, 268, 269, 279, 303, 305, 329, 339, 367, 373, 382, 412, 438, 450, 452, 467, 483, 485, 523, 597, 639, 650, 662, 670, 770, 775, 851, 894]}, "(0, 0, ζ)": {"ζ = 0": [0, 0, 0, 42, 72, 86, 93, 102, 119, 131, 136, 165, 188, 190, 190, 200, 205, 211, 225, 228, 233, 240, 268, 317, 321, 324, 332, 350, 370, 380, 399, 406, 418, 426, 434, 440, 494, 506, 570, 601, 633, 648, 657, 672, 777, 779, 843, 900], "ζ = 1/4*": [23, 40, 50, 70, 79, 82, 92, 114, 119, 136, 149, 166, 168, 190, 191, 203, 206, 208, 225, 228, 233, 240, 271, 309, 324, 328, 329, 350, 370, 388, 393, 397, 415, 422, 439, 440, 496, 504, 575, 595, 636, 647, 661, 671, 781, 784, 851, 894], "ζ = 1/2": [51, 51, 59, 59, 91, 91, 112, 112, 137, 137, 154, 154, 176, 176, 194, 194, 206, 206, 228, 228, 238, 238, 286, 286, 324, 324, 346, 346, 374, 374, 397, 397, 415, 415, 441, 441, 499, 499, 585, 585, 642, 642, 668, 668, 786, 786, 875, 875]}}, "density_of_states": {"bin_width_cm-1": 50, "percent_of_modes": [2, 9, 9, 13, 10, 8, 6, 7, 9, 4, 2, 2, 5, 4, 0, 4, 1, 3, 0], "percent_imaginary": 0.2}, "mean_frequency_cm-1": null, "zero_point_energy_meV_per_atom": null, "vibrational_entropy_J_per_K_mol_atoms": null, "isochoric_heat_capacity_J_per_K_mol_atoms": null}, "structure": {"cell": {"a": 6.805, "b": 9.145, "c": 7.462, "beta": 114.26}, "sites": [["Ca", "4e", 0, 0.328, 0.25], ["Fe", "4e", 0, 0.6836, 0.25], ["Ta", "4a", 0, 0, 0], ["O", "4e", 0, 0.0694, 0.25], ["O", "8f", 0.1046, 0.2008, 0.6013], ["O", "8f", 0.1944, 0.4492, 0.9184]], "relaxed_in": "r²SCAN+U (U = 2.5 eV on Fe)", "starting_structure": "a calculated one from the Open Quantum Materials Database"}, "ground_state": {"method": "r²SCAN+U", "program": "our DFT code", "energy_above_hull_meV_per_atom": 47, "magnetic_order": "antiferromagnetic"}, "notes_on_the_results": {"notes": ["There are imaginary modes at 1 of the 6 wavevectors that were calculated. The lowest calculated mode is 23i cm⁻¹ at the zone-boundary point q = (1, 0, 0) ≡ (0, 1, 0). It has 69% of its kinetic energy on Ca and 22% on O, and moves the atoms mostly along c. Ca moves furthest. So the crystal would probably distort at 0 K, unless zero-point motion prevents it. Heat can make such a structure stable, which harmonic phonons can't show. The interpolation between the waves goes down to 40i cm⁻¹, which may be its own error.", "The optical frequencies at Γ are without the shift of the longitudinal modes, which takes none above the highest.", "The sums over the modes don't count as values, since they need every mode to be real. With every imaginary mode, which is 0.2% of all, taken as a real one of the same size, the sums over the zone give a mean frequency of 345 cm⁻¹, a zero-point energy of 64.2 meV per atom, and at 298 K an entropy of 21.8 and a heat capacity of 19.3 J/(K·mol of atoms). The lowest gap in the spectrum runs from 514 to 523 cm⁻¹.", "The forces are those of its calculated antiferromagnetic order at 0 K.", "The dispersion's lines are in the reciprocal axes of the conventional cell, and run from Γ up to the wave that doubles the primitive cell. A point with * is interpolated, which is least sure for the lowest branches, and can make a real mode imaginary. At ζ = 0 the longitudinal modes have their shift for that direction. A mode with * that lies below the lowest calculated one may be the interpolation's own error. Here the interpolation may well make the lowest modes too soft."]}, "run_times": {"this_property": ["Our DFT code, r²SCAN+U single point, 122 runs (spin-polarised): from 23 s (32 atoms, 48 k-points) to 91 s (64 atoms, 24 k-points) on 16 vCPUs, summing to 2.0 h.", "Our DFT code, PBEsol+U single point (32 atoms, 24 k-points, spin-polarised): 30 s on 4 vCPUs (AMD EPYC).", "Our DFT code, PBEsol+U single point (32 atoms, 90 k-points, spin-polarised): 24 s on 16 vCPUs (AMD EPYC).", "Our DFT code, PBEsol+U relaxation (32 atoms, 24 k-points, spin-polarised, 6 steps): 19 s on 16 vCPUs (AMD EPYC).", "Our DFT code, PBEsol+U single point with band energies, 2 runs (32 atoms, 90 k-points, spin-polarised): 33 s (bands at 26 k-points) and 54 s (bands at 72 k-points) on 16 vCPUs (AMD EPYC).", "Our DFT code, PBEsol+U DFPT permittivity and Born charges with their ground state (32 atoms, 40 k-points, further k-points of its own for the field's response, spin-polarised): 2.5 min on 16 vCPUs (AMD EPYC).", "phonopy, phonon spectrum and thermal properties from given force constants (16 atoms): 5 s on 4 vCPUs (AMD EPYC).", "phonopy, phonon density of states from given force constants (16 atoms): 3 s on 4 vCPUs (AMD EPYC).", "phonopy, phonon dispersion from given force constants (16 atoms): 1 s on 4 vCPUs (AMD EPYC).", "Together these used 34 vCPU-hours."]}}